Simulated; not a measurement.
{"formula": "Ba5Rh", "space_group": "Pmma", "property": "a calculation that gave no result", "of": {"calculation": "the spins' linear response", "settings": {"transition": "Curie", "functional": "r2SCAN"}}, "method": {"name": "the spins' linear response, for the crystal as relaxed in r²SCAN", "program": "dft"}, "notes": ["The remaining notes are on the crystal's structure and ground state.", "r²SCAN can give a metal moments that are too large, or that the real one lacks, and can choose the wrong order."], "caution": "The crystal's structure or ground state is in some doubt; see the notes after the results.", "structure": {"cell": {"a": 12.42, "b": 4.587, "c": 10.715}, "sites": [["Ba", "2a", 0, 0, 0], ["Ba", "2e", 0.25, 0, 0.3738], ["Ba", "2f", 0.25, 0.5, 0.0245], ["Ba", "4j", 0.094, 0.5, 0.6931], ["Rh", "2e", 0.25, 0, 0.8376]], "relaxed_in": "r²SCAN", "starting_structure": "a calculated one from the Alexandria database"}, "ground_state": {"method": "r²SCAN", "program": "dft", "energy_above_hull_meV_per_atom": 92, "magnetic_order": "ferrimagnetic"}, "notes_on_the_results": {"notes": ["The calculation in r²SCAN gave no ordering temperature. On the response's finer mesh some of its spins lose over half of their moment, which makes it another magnetic state, so there are no values.", "The remaining notes are on the crystal's structure and ground state.", "Another structure of this formula, one built by analogy with a form of Ca₅Rh, in space group Pnma, lies 6 meV per atom below the crystal.", "In its magnetic order, a distortion strains the crystal by up to 0.3% and shifts atoms by up to 0.04 Å, which is averaged out in the structure that is given."]}, "run_times": {"this_calculation": ["r²SCAN single point (24 atoms, 18 k-points, spin-polarised, light settings): 2.1 min on 16 vCPUs (Intel Xeon).", "r²SCAN single point with exchange couplings (24 atoms, 99 k-points, spin-polarised): 2.5 h on 32 vCPUs (Intel Xeon).", "Together these used 82 vCPU-hours."]}}